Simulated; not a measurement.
{"formula": "C18H14Cl2N2Pd", "space_group": "C2/c", "property": "electric field gradients and quadrupole couplings", "method": {"name": "r²SCAN+rVV10", "program": "dft", "known_error": "In our tests on 74 crystals, 83 quadrupole couplings of various elements lay typically 10% from the measured ones, and within 25% four times in five, though small ones can be far off."}, "notes": ["The gradients are for atoms at rest. Vzz is the tensor's principal value of largest size. A coupling is the size of eQVzz/h, for the isotope's tabulated quadrupole moment Q (Stone, IAEA, INDC(NDS)-0833, 2021). A site's number counts its element's sites in the structure's order.", "Our tests had no ²H, and no ¹⁴N in a molecule. Where water or a CH₃, NH₃ or NH₄ group turns, a measured coupling is an average, and can be far smaller.", "The remaining notes are on the crystal's structure and ground state.", "In a crystal of molecules, the gap in r²SCAN+rVV10 was typically 35 to 45% narrower than by G₀W₀ in our tests."], "caution": "Some of these results are doubtful; see the notes after them.", "values": {"sites": {"N": {"Vzz_1e21_V_per_m2": -3.79, "asymmetry": 0.23, "isotope": "14N", "quadrupole_coupling_size_MHz": 1.87, "highest_NQR_line_MHz": 1.51}, "H1": {"Vzz_1e21_V_per_m2": 2.81, "asymmetry": 0.07, "isotope": "2H", "quadrupole_coupling_size_MHz": 0.194, "highest_NQR_line_MHz": 0.149}, "H2": {"Vzz_1e21_V_per_m2": 2.85, "asymmetry": 0.04, "isotope": "2H", "quadrupole_coupling_size_MHz": 0.197, "highest_NQR_line_MHz": 0.15}, "H3": {"Vzz_1e21_V_per_m2": 2.77, "asymmetry": 0.08, "isotope": "2H", "quadrupole_coupling_size_MHz": 0.192, "highest_NQR_line_MHz": 0.147}, "H4": {"Vzz_1e21_V_per_m2": 2.78, "asymmetry": 0.06, "isotope": "2H", "quadrupole_coupling_size_MHz": 0.192, "highest_NQR_line_MHz": 0.147}, "H5": {"Vzz_1e21_V_per_m2": 2.85, "asymmetry": 0.07, "isotope": "2H", "quadrupole_coupling_size_MHz": 0.197, "highest_NQR_line_MHz": 0.151}, "H6": {"Vzz_1e21_V_per_m2": 2.83, "asymmetry": 0.03, "isotope": "2H", "quadrupole_coupling_size_MHz": 0.195, "highest_NQR_line_MHz": 0.148}, "H7": {"Vzz_1e21_V_per_m2": 2.75, "asymmetry": 0.04, "isotope": "2H", "quadrupole_coupling_size_MHz": 0.19, "highest_NQR_line_MHz": 0.145}, "Pd": {"Vzz_1e21_V_per_m2": null}, "C1": {"Vzz_1e21_V_per_m2": 2.97, "asymmetry": 0.81}, "C2": {"Vzz_1e21_V_per_m2": 3.22, "asymmetry": 0.15}, "C3": {"Vzz_1e21_V_per_m2": 3.25, "asymmetry": 0.29}, "C4": {"Vzz_1e21_V_per_m2": 2.89, "asymmetry": 0.28}, "C5": {"Vzz_1e21_V_per_m2": 3.56, "asymmetry": 0.07}, "C6": {"Vzz_1e21_V_per_m2": -2.61, "asymmetry": 0.59}, "C7": {"Vzz_1e21_V_per_m2": 2.62, "asymmetry": 0.38}, "C8": {"Vzz_1e21_V_per_m2": 2.73, "asymmetry": 0.26}, "C9": {"Vzz_1e21_V_per_m2": 4.06, "asymmetry": 0.14}, "Cl": {"Vzz_1e21_V_per_m2": 18.5, "asymmetry": 0.15, "Vzz_axis": "towards a neighbouring Pd", "isotope": "35Cl", "quadrupole_coupling_size_MHz": 36.6, "highest_NQR_line_MHz": 18.4}}}, "structure": {"cell": {"a": 16.123, "b": 6.798, "c": 15.808, "beta": 117.44}, "sites": [["N", "8f", 0.1091, 0.1848, 0.0337], ["H", "8f", 0.021, 0.3896, 0.9405], ["H", "8f", 0.0509, 0.5077, 0.713], ["H", "8f", 0.0818, 0.1712, 0.7855], ["H", "8f", 0.1426, 0.3571, 0.4779], ["H", "8f", 0.1591, 0.1541, 0.6238], ["H", "8f", 0.1791, 0.2563, 0.2581], ["H", "8f", 0.1915, 0.0643, 0.4], ["Pd", "4a", 0, 0, 0], ["C", "8f", 0.0925, 0.3605, 0.9931], ["C", "8f", 0.1206, 0.4629, 0.7646], ["C", "8f", 0.1371, 0.2791, 0.805], ["C", "8f", 0.1621, 0.5032, 0.015], ["C", "8f", 0.1942, 0.4008, 0.2908], ["C", "8f", 0.1978, 0.1359, 0.1001], ["C", "8f", 0.2163, 0.051, 0.6433], ["C", "8f", 0.228, 0.2256, 0.874], ["C", "8f", 0.2482, 0.04, 0.9186], ["Cl", "8f", 0.0102, 0.1096, 0.3668]], "relaxed_in": "r²SCAN+rVV10", "starting_structure": "a measured one from the Crystallography Open Database"}, "ground_state": {"method": "r²SCAN+rVV10", "program": "dft", "energy_above_hull_meV_per_atom": 204, "magnetic_order": "none"}, "notes_on_the_results": {"notes": ["In 10²¹ V/m², Vzz comes out as −9.56 (asymmetry 0.05) at Pd. That isn't given as a value, since it's what is left of large parts that cancel, on which our codes have disagreed.", "By Löwdin's projections, Cl's p orbital along the axis of Vzz holds 1.64 electrons, and the two across it 1.95 each on average. These counts move charge from anions to cations, so they compare only between sites with like neighbours, and to about 0.03 electron. In our tests such counts followed large changes of a gradient, but not always those of about 10%.", "Where the asymmetry is near 1, Vzz's sign and axis say little."]}, "run_times": {"this_property": ["r²SCAN+rVV10 single point with electric field gradients (74 atoms, 64 k-points): 30 s on 16 vCPUs (Intel Xeon).", "r²SCAN+rVV10 single point (74 atoms, 64 k-points): 64 s on 16 vCPUs (Intel Xeon).", "Together these used 25 vCPU-minutes."]}}